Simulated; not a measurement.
{"formula": "Ca5Bi3F", "space_group": "I4/mcm", "property": "spin–orbit splittings at the band edges", "method": {"name": "r²SCAN with spin–orbit coupling", "program": "dft", "known_error": "In our tests on 11 semiconductors with no atom heavier than tellurium, r²SCAN's split-off energies were typically 5% under the measured ones (in Carrier and Wei, arXiv:cond-mat/0403409), while its gaps are usually too narrow, and its spin splittings have had only one test against measurement (Sakano et al., arXiv:1205.3005)."}, "notes": ["The bands, and so the gap, were made self-consistent with spin–orbit coupling, with no atom moved.", "The remaining notes are on the crystal's structure and ground state.", "Without spin–orbit coupling, the gap in r²SCAN+rVV10 of a compound of Pb, Bi or Po can be far wider than the real one, as it is in PbTe and Bi₂Te₃.", "With spin–orbit coupling a gap in r²SCAN+rVV10 is usually too narrow, so it needn't be nearer the real one than the gap without."], "structure": {"cell": {"a": 8.601, "c": 13.937}, "sites": [["Ca", "4c", 0, 0, 0], ["Ca", "16l", 0.1466, 0.6466, 0.1421], ["Bi", "4a", 0, 0, 0.25], ["Bi", "8h", 0.3429, 0.8429, 0], ["F", "4b", 0, 0.5, 0.25]], "relaxed_in": "r²SCAN+rVV10", "starting_structure": "a guess, made by putting other elements into another crystal's structure, and relaxing or resizing it with learned potentials"}, "values": {"r²SCAN_gap_without_the_coupling_eV": 0.48, "r²SCAN_gap_with_the_coupling_eV": 0.0}, "ground_state": {"method": "r²SCAN+rVV10", "program": "dft", "energy_above_hull_meV_per_atom": 0, "magnetic_order": "none"}, "notes_on_the_results": {"notes": ["With the coupling any gap is under 0.05 eV in this functional, so there are no band edges to tell of."]}, "run_times": {"this_property": ["r²SCAN single point, 2 runs (18 atoms): 12 s (16 k-points) and 19 s (75 k-points) on 4 vCPUs (AMD EPYC).", "r²SCAN single point with band energies (18 atoms, 75 k-points, bands at 49 k-points): 19 s on 16 vCPUs (AMD EPYC).", "r²SCAN single point with band energies (18 atoms, 75 k-points, bands at 3 k-points): 18 s on 4 vCPUs (AMD EPYC).", "r²SCAN+SOC single point with band energies (18 atoms, 32 k-points, with a search for the band edges over many further k-points): 40 s on 16 vCPUs (AMD EPYC).", "Together these used 19 vCPU-minutes."]}}